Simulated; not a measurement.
{"series": "P in place of Ni at the interfaces of NiSi (MnP type)", "what_changes": "the other material or the faces that meet", "about": "These values are gathered from the members' own records, and the series may have further members that aren't given here. A pair of members is compared in the methods that have both. The methods disagree on it if two put it in opposite orders, each by more than any stated margin, and it's otherwise too close to tell if one is within that margin. Signs are counted likewise. A percentage is null where the mean size is within the margin. Agreement between methods doesn't show that they're right.", "quantities": [{"quantity": "segregation energy, in eV: the guest's lowest form at the interface less its lowest in the bulk, so negative where it's bound", "methods_and_checks": [{"for": ["coincidence interface of Pnma NiSi(010) with two sheets of graphene"], "about": "r²SCAN+rVV10 relaxations, from a learned potential's search, with the other methods as single points on those structures, scaled to their own lattices. They're at 0 K, with one guest in a small periodic cell. A guest is kept to its named sort of site, in the bulk too, though it may prefer another. In our tests on 6 cases at interfaces, twice the area moved the lowest segregation energy by 0.04 eV on average (8% of the mean size, and at most 0.11 eV), and the change in the work of separation by 0.07 eV on average (8% of the mean size, and at most 0.18 eV). Harder searches on other potentials found a form over 0.05 eV lower, in the bulk or at the interface, in none of 20 random cases, and on the faces in 4 of 20. None of those tests had a compound wire or SiO2. Too few measurements could be compared to pass or fail our segregation energies at interfaces. Against the only one, a loosely measured enthalpy at Al's interface with Al₂O₃, r²SCAN bound the guest too weakly, by 57% of the measured size."}, {"for": ["coincidence interface of Pnma NiSi(010) with Ta-terminated WC-type TaN(0001)"], "about": "r²SCAN relaxations, from a learned potential's search, with the other methods as single points on those structures, scaled to their own lattices. They're at 0 K, with one guest in a small periodic cell. A guest is kept to its named sort of site, in the bulk too, though it may prefer another. In our tests on 6 cases at interfaces, twice the area moved the lowest segregation energy by 0.04 eV on average (8% of the mean size, and at most 0.11 eV), and the change in the work of separation by 0.07 eV on average (8% of the mean size, and at most 0.18 eV). Harder searches on other potentials found a form over 0.05 eV lower, in the bulk or at the interface, in none of 20 random cases, and on the faces in 4 of 20. None of those tests had a compound wire or SiO2. Too few measurements could be compared to pass or fail our segregation energies at interfaces. Against the only one, a loosely measured enthalpy at Al's interface with Al₂O₃, r²SCAN bound the guest too weakly, by 57% of the measured size."}], "members": [{"member": "coincidence interface of Pnma NiSi(010) with two sheets of graphene", "r²SCAN+rVV10": -3.27, "rev-vdW-DF2": -2.85, "RPBE+D4": -2.87}, {"member": "coincidence interface of Pnma NiSi(010) with Ta-terminated WC-type TaN(0001)", "note": "The clean interface already has Si near a site of the crystal's Ni (1.1 Å from the plane). Sites here are named by their atoms in the clean cell. So a guest or vacancy in such an atom's place is really on the other sublattice, and its binding includes that antisite's removal, while the other element in its place restores the crystal's order.", "r²SCAN": -2.65, "PBEsol": -2.61, "RPBE": -2.3}]}, {"quantity": "change in the ideal work of separation, in eV for each guest, when the interface is parted into two free faces, with the guest on the face of the wire", "methods_and_checks": [{"for": ["coincidence interface of Pnma NiSi(010) with two sheets of graphene"], "about": "r²SCAN+rVV10 relaxations, from a learned potential's search, with the other methods as single points on those structures, scaled to their own lattices. They're at 0 K, with one guest in a small periodic cell. A guest is kept to its named sort of site, in the bulk too, though it may prefer another. In our tests on 6 cases at interfaces, twice the area moved the lowest segregation energy by 0.04 eV on average (8% of the mean size, and at most 0.11 eV), and the change in the work of separation by 0.07 eV on average (8% of the mean size, and at most 0.18 eV). Harder searches on other potentials found a form over 0.05 eV lower, in the bulk or at the interface, in none of 20 random cases, and on the faces in 4 of 20. None of those tests had a compound wire or SiO2. This sort missed its lab check, of the sign of a guest's effect on adhesion. With the guest in the lowest form that counted on either face, r²SCAN (in some cases r²SCAN+rVV10) had the right sign in 12 of 13 cases where it lowers a measured adhesion, and in 6 of 11 where it raises one (3 of 11 before we found values on oxides' faces unsound, and stopped counting them). With the guest kept on the wire's face those were 9 of 13 and 9 of 11. Most of the measurements are loose, and a bare face can be far more reactive than a real one."}, {"for": ["coincidence interface of Pnma NiSi(010) with Ta-terminated WC-type TaN(0001)"], "about": "r²SCAN relaxations, from a learned potential's search, with the other methods as single points on those structures, scaled to their own lattices. They're at 0 K, with one guest in a small periodic cell. A guest is kept to its named sort of site, in the bulk too, though it may prefer another. In our tests on 6 cases at interfaces, twice the area moved the lowest segregation energy by 0.04 eV on average (8% of the mean size, and at most 0.11 eV), and the change in the work of separation by 0.07 eV on average (8% of the mean size, and at most 0.18 eV). Harder searches on other potentials found a form over 0.05 eV lower, in the bulk or at the interface, in none of 20 random cases, and on the faces in 4 of 20. None of those tests had a compound wire or SiO2. This sort missed its lab check, of the sign of a guest's effect on adhesion. With the guest in the lowest form that counted on either face, r²SCAN (in some cases r²SCAN+rVV10) had the right sign in 12 of 13 cases where it lowers a measured adhesion, and in 6 of 11 where it raises one (3 of 11 before we found values on oxides' faces unsound, and stopped counting them). With the guest kept on the wire's face those were 9 of 13 and 9 of 11. Most of the measurements are loose, and a bare face can be far more reactive than a real one."}], "members": [{"member": "coincidence interface of Pnma NiSi(010) with two sheets of graphene", "r²SCAN+rVV10": -0.73, "rev-vdW-DF2": -0.7, "RPBE+D4": -0.83}, {"member": "coincidence interface of Pnma NiSi(010) with Ta-terminated WC-type TaN(0001)", "note": "In r²SCAN, on the faces, the cell without the guest is magnetic, which may be an artefact. The clean NiSi parts more easily within itself, so this isn't where the joint would break, and its own atoms may also gain by staying on the other face. The clean interface already has Si near a site of the crystal's Ni (1.1 Å from the plane). Sites here are named by their atoms in the clean cell. So a guest or vacancy in such an atom's place is really on the other sublattice, and its binding includes that antisite's removal, while the other element in its place restores the crystal's order.", "r²SCAN": -1.55, "PBEsol": -1.28, "RPBE": -1.37}]}]}